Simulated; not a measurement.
{"formula": "NbB2", "space_group": "P6/mmm", "property": "optical response and colour of a metal", "method": {"name": "r²SCAN", "program": "dft", "known_error": "In our tests on 21 metals, its reflectance near 633 nm missed the measured one by 4 percentage points in the median, but by 19 to 28 in copper, TiN and AuAl₂, and in an earlier test by 38 in VN."}, "notes": ["The spectrum is that of independent particles, without local fields or spin–orbit coupling. The free electrons' damping isn't calculated, but taken as 0.1 eV. The transitions between bands are smeared by 0.1 eV, and their lifetimes, which would smooth peaks and dips, are left out.", "A reflectance is a flat surface's at normal incidence, and the colour is that of its mirror reflection in daylight. They and ε are means over polarisations. The film is free-standing and has that mean ε, and the sunlight is AM1.5G. The sphere is far smaller than the wavelength, and a value for a range is a mean over photon energy.", "The lowest plasmon is taken as the first energy at which ε₁ rises through zero with an ε₂ under 2, or under 5 if that zero is sharp. The strongest peak of energy loss can lie far higher. Over 8 eV ε₁ often grazes zero, so the plasmon can be many eV wide, and another zero could have counted. Its energy hasn't been tested against measurement."], "values": {"unscreened_plasma_energy_of_free_electrons_eV": 8.66, "least_unscreened_plasma_energy_over_polarisations_eV": 8.53, "polarisation_of_plasmon_and_onset": "none, as they are those of the mean ε", "lowest_plasmon_eV": 23.51, "interband_onset_eV": null, "reflectance_percent": {"450 nm": 63, "550 nm": 72, "633 nm": 69, "650 nm": 69}, "permittivity_at_633_nm": {"ε1": -13, "ε2": 20}, "interband_ε2": {"0.5 eV": 58, "0.75 eV": 33, "1 eV": 23, "1.25 eV": 19, "1.5 eV": 18, "2 eV": 19, "3 eV": 6.5, "5 eV": 11}, "plasmonic_quality_−ε1/ε2_at_633_nm": 0.66, "colour_CIELAB": {"L*": 87, "a*": -4, "b*": 6, "C*": 7}, "sunlight_absorbed_by_an_opaque_piece_percent": 25, "daylight_through_a_10_nm_film_percent": 23, "width_of_hyperbolic_range_eV": 0.0, "absorption_of_a_small_sphere_in_water_um2_per_um3": {"400 to 700 nm": 21, "700 to 1350 nm": 2.9}, "mean_interband_ε2_from_800_to_2500_nm": 28}, "structure": {"cell": {"a": 3.103, "c": 3.322}, "sites": [["Nb", "1a", 0, 0, 0], ["B", "2d", "1/3", "2/3", 0.5]], "relaxed_in": "r²SCAN", "starting_structure": "a calculated one from the Materials Project"}, "ground_state": {"method": "r²SCAN", "program": "dft", "energy_above_hull_meV_per_atom": 0, "magnetic_order": "none"}, "notes_on_the_results": {"notes": ["The free electrons' plasma energy is 8.66 eV (8.5 across c and 8.9 along c). The mean ε₁ first rises through zero at 3.42 eV, but with an ε₂ of 6.6 that is too damped to count as a plasmon. The lowest zero that is sharp, or has little loss, is the plasmon at 23.51 eV.", "Up to 8 eV, the mean ε₂ of the transitions between bands has local peaks of 11 at 5.0 eV and 10 at 6.9 eV. It is already over 1 at 0.3 eV, the lowest energy that is looked at, so no onset is given. A clear window, in which it stays under 1 just above the plasmon, is looked for only where the plasmon lies under 5 eV.", "At 633 nm, depending on the polarisation, it reflects 68% across c and 70% along c, a contrast of 2 points.", "Between 0.5 and 5 eV, a small sphere of it in water absorbs with its most prominent peak at 3.09 eV, where its cross-section for each volume is 51 μm² per μm³ and ε is −2.5 + 5.6i for the polarisation that absorbs most. The sphere's plasmon needs ε₁ near −3.5 and a small ε₂.", "From 5.10 eV to 6.31 eV, ε₁ is negative for one polarisation and positive for another, and that is the widest of several such stretches. But to count as hyperbolic it has to be larger in size than ε₂ in both, and no such range is 0.05 eV wide. Within that stretch it comes nearest at 5.44 eV, where ε is 2.5 + 8.5i across c and −1.4 + 10i along c."]}, "run_times": {"this_property": ["r²SCAN single point with independent-particle optics (3 atoms, 2,548 k-points, 16 empty bands): 4.7 min on 4 vCPUs (AMD EPYC)."]}}